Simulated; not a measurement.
{"formula": "CsEuS2", "space_group": "P6_3/mmc", "property": "optical response and colour of a metal", "method": {"name": "r²SCAN+rVV10", "program": "dft", "known_error": "In our tests on 21 metals, its reflectance near 633 nm missed the measured one by 4 percentage points in the median, but by 19 to 28 in copper, TiN and AuAl₂, and in an earlier test by 38 in VN."}, "notes": ["The spectrum is that of independent particles, without local fields or spin–orbit coupling. The free electrons' damping isn't calculated, but taken as 0.1 eV. The transitions between bands are smeared by 0.1 eV, and their lifetimes, which would smooth peaks and dips, are left out.", "A reflectance is a flat surface's at normal incidence, and the colour is that of its mirror reflection in daylight. They and ε are means over polarisations. The film is free-standing and has that mean ε, and the sunlight is AM1.5G. The sphere is far smaller than the wavelength, and a value for a range is a mean over photon energy. The dip is the lowest clear local minimum from 390 to 750 nm, and its place is only rough.", "These are the figures of the magnetic order that is given, and can change much with that order. The plasma energy and colour can be far off if the moments are false. r²SCAN+rVV10 misplaces the f levels of Eu, so the transitions from or to them are unreliable.", "The lowest plasmon is taken as the first energy at which ε₁ rises through zero with an ε₂ under 2, or under 5 if that zero is sharp. The strongest peak of energy loss can lie far higher. Over 8 eV ε₁ often grazes zero, so the plasmon can be many eV wide, and another zero could have counted. Its energy hasn't been tested against measurement.", "The remaining notes are on the crystal's structure and ground state.", "r²SCAN can make the volume of a compound of divalent Eu 5% too small. It also binds trivalent Eu too weakly, by about 0.6 eV for each Eu atom beyond its usual error, in our test against measurement."], "caution": "The crystal's structure or ground state is in some doubt; see the notes after the results.", "structure": {"cell": {"a": 4.201, "c": 15.834}, "sites": [["Cs", "2c", "1/3", "2/3", 0.25], ["Eu", "2a", 0, 0, 0], ["S", "4f", "1/3", "2/3", 0.5917]], "relaxed_in": "r²SCAN+rVV10", "starting_structure": "a calculated one from the Materials Project"}, "values": {"unscreened_plasma_energy_of_free_electrons_eV": 1.15, "least_unscreened_plasma_energy_over_polarisations_eV": 0.37, "polarisation_of_plasmon_and_onset": "across c", "lowest_plasmon_eV": 9.03, "interband_onset_eV": null, "reflectance_percent": {"450 nm": 16, "550 nm": 14, "633 nm": 14, "650 nm": 14}, "permittivity_at_633_nm": {"ε1": 4.2, "ε2": 1.6}, "dip_in_reflectance": {"wavelength_nm": 430, "reflectance_percent": 13}, "interband_ε2": {"0.5 eV": 1.8, "0.75 eV": 2.2, "1 eV": 1.9, "1.25 eV": 1.9, "1.5 eV": 1.9, "2 eV": 1.6, "3 eV": 0.77, "5 eV": 3.8}, "colour_CIELAB": {"L*": 44, "a*": 0, "b*": -5, "C*": 5}, "sunlight_absorbed_by_an_opaque_piece_percent": 84, "daylight_through_a_10_nm_film_percent": 85, "width_of_hyperbolic_range_eV": 0.13, "absorption_of_a_small_sphere_in_water_um2_per_um3": {"400 to 700 nm": 5.3, "700 to 1350 nm": 4.9}, "mean_interband_ε2_from_800_to_2500_nm": 2.1}, "ground_state": {"method": "r²SCAN+rVV10", "program": "dft", "energy_above_hull_meV_per_atom": 28, "magnetic_order": "ferromagnetic", "kind_of_order_is_decided_in_this_method": false}, "notes_on_the_results": {"notes": ["The free electrons' plasma energy is 1.15 eV (1.4 across c and 0.4 along c). The plasmon is given for light polarised across c, where the crystal conducts best. That polarisation's ε₁ first rises through zero at 0.50 eV, but with an ε₂ of 3.8 that is too damped to count as a plasmon. With such a loss a zero counts only if its width is under a fifth of its energy, and this one's width is 0.21 eV, which depends on the assumed damping. The lowest zero that is sharp, or has little loss, is the plasmon at 9.03 eV.", "Up to 8 eV, the mean ε₂ of the transitions between bands has local peaks of 3.0 at 0.6 eV, 2.6 at 2.6 eV and 6.6 at 7.3 eV. For light polarised across c, the ε₂ of the transitions between bands is already over 1 at 0.3 eV, the lowest energy that is looked at, so no onset is given. But it falls under 1 higher up. Counting only energies below 5 eV, it stays there longest from 2.40 eV, and that stretch ends at 3.11 eV. A clear window, in which it stays under 1 just above the plasmon, is looked for only where the plasmon lies under 5 eV.", "At 633 nm, depending on the polarisation, it reflects 12% across c and 18% along c, a contrast of 6 points.", "Between 0.5 and 5 eV, a small sphere of it in water absorbs with its most prominent peak at 2.76 eV, where its cross-section for each volume is 11 μm² per μm³ and ε is 1.5 + 3.7i for the polarisation that absorbs most. By 5 eV that cross-section has risen further, to 21. The sphere's plasmon needs ε₁ near −3.5 and a small ε₂.", "From 0.3 eV, the lowest energy that is looked at, to 0.43 eV the crystal is hyperbolic: ε₁ is negative for one polarisation and positive for another, and in both larger in size than ε₂. The loss matters least at 0.36 eV, where ε is −10 + 6.3i across c and 5.3 + 0.44i along c. Its upper end is set by the negative ε₁, and just beyond it ε is −3.2 + 3.5i across c.", "The remaining notes are on the crystal's structure and ground state.", "Its Eu has a moment of about 6 μB, which marks it as trivalent, or nearly so. The real trivalent ion has no moment in its ground state, since its orbital moment, which is left out here, cancels its spin. r²SCAN+rVV10 also puts its one empty majority-spin 4f level at or just above the Fermi level, which closes any real gap or makes it far too narrow.", "The magnetic order is undecided, since the lowest states are too close to rank with confidence.", "r²SCAN puts europium's filled 4f states too high, which often closes a gap, and then makes its magnetic order unreliable. In that functional the crystal's electrons nearly fill whole bands, so the real one may well be a semiconductor.", "r²SCAN+rVV10 can choose the wrong magnetic order in a metal."]}, "run_times": {"this_property": ["r²SCAN+rVV10 single point with independent-particle optics (8 atoms, 576 k-points, 136 bands, k·p interpolation between the k-points, spin-polarised): 59 s on 16 vCPUs (AMD EPYC)."]}}